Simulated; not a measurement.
{"material": "amorphous SiO₂/largely crystalline HfO₂ with an oxide layer of 50% Sc and 50% Zr", "family": "dipole layers between amorphous silica and largely crystalline hafnia", "design": {"dopant": "Sc", "codopant": "Zr", "share": 50}, "added_cations_1e14_per_cm2": {"Sc": 3.63, "Zr": 3.63}, "method": "Learned potentials made this structure. NEP89 quenched the two films, and PET-MAD relaxed them, and then, with every mass set to 25 u, melted the middle of the stack at 5000 K, held it at 3200 K for 4.5 ps, cooled it to 1400 K in 9 ps and then to 100 K, and relaxed it. r²SCAN at 500 eV (PAW, Γ point, dipole correction) then relaxed it for up to 12 steps, towards 0.12 eV/Å. Atoms tagged 0 stayed where the potentials put them, and those tagged 2 moved as one body. The undoped stacks' and crystalline oxides' values were calculated beforehand in the DFT code, with the same PAW files. A threshold shift is the vacuum step of a blank, which is the same stack with a layer of HfO₂, less this stack's.", "check_against_measurements": "This method missed its check: for six elements, differences between mean shifts were 0.32 V off, where 0.25 was allowed and predicting no change gives 0.44. That supports a large change's direction, and not its size. The other quantities are unchecked. Measured with Sc alone, in other stacks: −0.05 V for a whole film of its oxide, with fixed charge taken out (Adachi et al., ECS Transactions 11(4), 157, 2007). No measured shift was compared for Zr.", "limits": "There is no silicon channel, gate metal or fixed charge, and the layer was put at the interface by hand. The potentials have no explicit long-range electrostatics. PET-MAD's energies favour large dipoles more than r²SCAN's do, so it probably exaggerates differences between layers. The slab's free faces can set its gap. The melt's height is fixed by an assumed volume for each oxide, which the added thickness mostly repeats.", "note": "This is one small glass. Its step scatters from glass to glass by 0.6 to 1.2 V, depending on the layer, so only the mean of many is a prediction. A state's shares are as the DFT code divides it among the atoms, and another division would give other shares.", "zero_of_the_shifts": "The blank only adds HfO₂ to HfO₂, which should shift nothing, yet its vacuum step lies 0.26 ± 0.05 V from that of the stack with no layer, for an unknown cause. So the zero of these shifts is unsure by about that much, and those from the blank were mostly more negative than the measured ones. This layer's mean shift is negative from the blank and positive from the stack with no layer, so the calculation doesn't show which way it moves a threshold.", "threshold_shift_of_all_cells_V": {"mean": -0.01, "standard_error": 0.059, "cells": 127, "mean_from_the_stack_with_no_layer": 0.251}, "r2SCAN": {"vacuum_step_hafnia_less_silica_eV": -1.745, "slab_gap_eV": 4.185, "highest_filled_state_shares": {"Si": 0.03, "O": 0.95, "Hf": 0.0, "Sc": 0.02, "Zr": 0.0}, "lowest_empty_state_shares": {"Si": 0.01, "O": 0.37, "Hf": 0.21, "Sc": 0.12, "Zr": 0.3}, "threshold_shift_V": 0.504, "largest_force_left_eV_per_angstrom": 0.081, "dopants": {"Sc": {"effective_coordination_number": 4.4, "oxygen_bond_angstrom": 2.045, "share_of_its_oxygens_on_Si": 0.55, "share_of_its_oxygens_on_Hf": 0.35}, "Zr": {"effective_coordination_number": 5.07, "oxygen_bond_angstrom": 2.052, "share_of_its_oxygens_on_Si": 0.55, "share_of_its_oxygens_on_Hf": 0.3}}, "Si_O_Si_bridges": 40, "oxygens_on_one_Si": 16, "O_O_bonds": 0}, "structure_from_the_learned_potentials": {"cell_angstrom": [10.5, 10.5, 29.0], "elements": "Si Si O O O O Si Si O Si Si Si O O Si O O O O O Si Si Si O Si Si O O Si Si O Si O O O O O Si Si O O O O O O O O O O O Si O Si O O O Si O O O Si O O O O O O O O Si Si O O O O O Hf Hf Hf O O O Hf O O O O O Hf O Hf O Hf O O O O Hf O O Hf O Hf Hf Hf O O Hf Hf O Hf O O O O O Hf O O O O O Hf Hf Hf O Hf O Hf O O O O O O Hf O O O O O Hf O Hf Sc O O O O Zr O Sc Sc Zr O O O O O Zr O Sc O Zr O O", "tags": "1110111010001000001010101001111100010000111001100100101001011110011001011121111112121222212121211222122211121122221211122121211222111122222211211111111111111111111111", "positions_angstrom": [[0.226, 0.104, 11.022], [8.173, 1.03, 9.264], [1.939, 5.767, 9.62], [2.651, 1.291, 7.259], [0.121, 9.094, 11.584], [7.014, 8.883, 12.815], [7.065, 9.44, 14.311], [8.625, 1.405, 6.149], [5.781, 6.929, 11.404], [2.862, 2.906, 7.189], [1.826, 6.92, 8.542], [10.411, 3.842, 6.1], [0.059, 0.798, 14.93], [6.499, 3.457, 7.422], [7.624, 4.631, 7.467], [4.256, 3.054, 6.268], [7.015, 5.874, 6.643], [8.949, 10.359, 5.727], [7.31, 0.574, 14.302], [7.37, 8.236, 5.601], [1.214, 0.707, 13.79], [3.783, 0.12, 7.296], [2.782, 4.442, 10.007], [3.461, 9.398, 6.265], [7.194, 7.66, 11.727], [7.291, 8.768, 8.807], [8.755, 1.414, 7.792], [9.345, 5.886, 15.162], [3.636, 2.628, 14.016], [7.804, 3.939, 10.335], [4.455, 3.327, 15.279], [2.234, 8.675, 14.98], [2.096, 7.242, 5.396], [6.136, 8.044, 7.917], [7.091, 1.838, 5.663], [3.374, 7.56, 14.659], [9.135, 4.276, 7.012], [0.604, 6.722, 5.883], [6.324, 7.329, 6.453], [3.176, 3.6, 8.648], [2.864, 3.992, 13.48], [0.571, 1.041, 12.356], [7.552, 2.384, 9.903], [7.843, 4.937, 9.03], [9.776, 2.42, 5.517], [7.651, 8.17, 10.259], [1.538, 8.386, 9.133], [1.421, 3.504, 6.682], [3.222, 7.095, 7.719], [9.115, 4.116, 11.255], [3.409, 7.758, 6.241], [8.639, 8.682, 7.848], [5.359, 5.389, 11.678], [4.869, 7.239, 5.732], [3.072, 8.838, 11.122], [10.0, 7.893, 5.618], [8.78, 8.806, 6.2], [1.534, 0.275, 10.048], [7.026, 10.352, 9.055], [6.582, 4.398, 11.304], [1.563, 4.513, 12.607], [0.305, 4.158, 13.62], [1.81, 3.77, 11.156], [5.224, 0.85, 7.072], [3.758, 9.966, 8.757], [1.973, 9.712, 13.713], [4.13, 4.928, 10.737], [0.204, 5.249, 5.263], [0.657, 6.54, 7.5], [2.553, 9.525, 9.768], [5.748, 2.313, 6.55], [9.382, 0.564, 10.25], [8.802, 6.007, 19.79], [7.635, 2.263, 16.249], [7.844, 2.456, 23.732], [0.719, 3.794, 17.875], [7.291, 5.9, 18.418], [4.686, 4.16, 19.642], [4.533, 7.668, 19.68], [2.372, 1.678, 14.353], [6.06, 4.187, 18.14], [2.594, 5.96, 23.726], [10.035, 7.692, 19.462], [10.286, 2.458, 23.675], [7.649, 3.699, 13.889], [7.846, 5.954, 23.727], [2.587, 9.459, 23.729], [10.239, 7.711, 21.718], [8.99, 7.707, 23.305], [0.308, 8.636, 17.751], [6.403, 9.455, 22.205], [0.838, 2.485, 20.106], [8.991, 0.704, 23.307], [0.882, 5.938, 19.892], [7.517, 4.202, 21.915], [5.832, 7.916, 18.116], [0.891, 9.42, 20.051], [3.738, 0.706, 23.305], [4.99, 0.705, 21.72], [7.519, 0.703, 21.919], [2.161, 2.39, 18.566], [4.99, 7.704, 21.718], [3.738, 7.708, 23.302], [3.74, 4.207, 23.306], [9.992, 0.6, 19.575], [6.097, 9.474, 20.128], [0.854, 0.802, 18.121], [1.154, 5.96, 22.199], [7.273, 9.422, 18.511], [6.1, 6.0, 20.03], [6.404, 5.954, 22.204], [7.518, 7.707, 21.917], [4.99, 4.206, 21.722], [10.241, 0.706, 21.719], [4.836, 1.964, 13.222], [10.286, 5.959, 23.672], [2.144, 5.753, 18.142], [2.163, 5.329, 16.028], [6.12, 2.45, 20.035], [2.268, 7.711, 21.911], [2.269, 0.71, 21.913], [3.576, 9.457, 19.737], [6.403, 2.452, 22.205], [7.299, 2.545, 18.248], [1.151, 9.46, 22.2], [8.871, 2.352, 19.549], [4.749, 0.723, 19.628], [10.282, 9.46, 23.674], [1.154, 2.459, 22.202], [2.592, 2.459, 23.731], [8.52, 4.312, 17.991], [8.808, 9.359, 19.84], [8.348, 7.656, 17.845], [3.058, 7.606, 18.02], [5.028, 9.455, 23.672], [8.991, 4.204, 23.302], [5.034, 2.455, 23.679], [5.036, 5.959, 23.678], [7.839, 9.456, 23.737], [2.268, 4.209, 21.915], [3.588, 2.431, 20.032], [9.961, 4.217, 19.495], [10.24, 4.205, 21.716], [2.114, 9.61, 18.235], [1.646, 8.066, 12.175], [5.077, 5.345, 13.263], [5.137, 6.165, 16.247], [0.793, 7.978, 15.01], [5.869, 9.075, 15.294], [9.75, 7.59, 16.163], [8.456, 9.112, 15.253], [4.618, 8.061, 16.363], [0.285, 4.702, 15.939], [8.883, 4.907, 13.088], [0.164, 6.195, 17.426], [6.196, 0.662, 18.162], [8.715, 0.301, 17.757], [1.611, 6.111, 12.491], [3.564, 5.895, 19.786], [8.796, 0.679, 15.767], [2.789, 9.457, 16.262], [6.335, 2.47, 14.493], [8.246, 6.672, 12.433], [3.962, 5.424, 14.905], [3.273, 4.053, 18.123], [3.366, 0.822, 18.088]]}, "structure_after_r2SCAN": {"cell_angstrom": [10.5, 10.5, 29.0], "elements": "Si Si O O O O Si Si O Si Si Si O O Si O O O O O Si Si Si O Si Si O O Si Si O Si O O O O O Si Si O O O O O O O O O O O Si O Si O O O Si O O O Si O O O O O O O O Si Si O O O O O Hf Hf Hf O O O Hf O O O O O Hf O Hf O Hf O O O O Hf O O Hf O Hf Hf Hf O O Hf Hf O Hf O O O O O Hf O O O O O Hf Hf Hf O Hf O Hf O O O O O O Hf O O O O O Hf O Hf Sc O O O O Zr O Sc Sc Zr O O O O O Zr O Sc O Zr O O", "tags": "1110111010001000001010101001111100010000111001100100101001011110011001011121111112121222212121211222122211121122221211122121211222111122222211211111111111111111111111", "positions_angstrom": [[0.196, 0.018, 10.972], [8.168, 1.016, 9.247], [1.979, 5.793, 9.656], [2.651, 1.291, 7.259], [0.067, 8.985, 11.456], [6.771, 8.671, 12.772], [6.932, 9.213, 14.256], [8.625, 1.405, 6.149], [5.692, 6.77, 11.284], [2.862, 2.906, 7.189], [1.826, 6.92, 8.542], [10.411, 3.842, 6.1], [0.018, 0.554, 14.906], [6.499, 3.457, 7.422], [7.624, 4.631, 7.467], [4.256, 3.054, 6.268], [7.015, 5.874, 6.643], [8.949, 10.359, 5.727], [7.198, 0.331, 14.194], [7.37, 8.236, 5.601], [1.154, 0.446, 13.75], [3.783, 0.12, 7.296], [2.732, 4.39, 9.999], [3.461, 9.398, 6.265], [7.082, 7.519, 11.654], [7.291, 8.768, 8.807], [8.755, 1.414, 7.792], [9.165, 5.598, 15.02], [3.563, 2.368, 13.864], [7.824, 3.895, 10.288], [4.379, 3.056, 15.135], [2.075, 8.336, 14.84], [2.096, 7.242, 5.396], [6.136, 8.044, 7.917], [7.091, 1.838, 5.663], [3.265, 7.262, 14.547], [9.135, 4.276, 7.012], [0.604, 6.722, 5.883], [6.324, 7.329, 6.453], [3.176, 3.6, 8.648], [2.761, 3.729, 13.365], [0.513, 0.884, 12.346], [7.524, 2.358, 9.87], [7.843, 4.937, 9.03], [9.776, 2.42, 5.517], [7.594, 8.125, 10.248], [1.546, 8.366, 9.175], [1.421, 3.504, 6.682], [3.222, 7.095, 7.719], [9.159, 4.045, 11.171], [3.409, 7.758, 6.241], [8.639, 8.682, 7.848], [5.333, 5.239, 11.647], [4.869, 7.239, 5.732], [3.072, 8.825, 11.129], [10.0, 7.893, 5.618], [8.78, 8.806, 6.2], [1.52, 0.25, 10.035], [7.026, 10.352, 9.055], [6.623, 4.315, 11.313], [1.46, 4.329, 12.53], [0.203, 3.963, 13.531], [1.699, 3.667, 11.042], [5.224, 0.85, 7.072], [3.758, 9.966, 8.757], [1.813, 9.411, 13.611], [4.092, 4.733, 10.769], [0.204, 5.249, 5.263], [0.657, 6.54, 7.5], [2.573, 9.527, 9.778], [5.748, 2.313, 6.55], [9.367, 0.541, 10.228], [8.526, 5.692, 19.592], [7.493, 1.982, 16.11], [7.548, 2.117, 23.551], [0.453, 3.443, 17.656], [7.004, 5.58, 18.21], [4.419, 3.825, 19.467], [4.271, 7.338, 19.516], [2.364, 1.37, 14.279], [5.789, 3.848, 17.964], [2.299, 5.622, 23.544], [9.759, 7.351, 19.287], [9.99, 2.12, 23.494], [7.626, 3.408, 13.768], [7.55, 5.616, 23.546], [2.292, 9.121, 23.548], [9.944, 7.372, 21.537], [8.695, 7.369, 23.123], [0.077, 8.302, 17.598], [6.108, 9.117, 22.023], [0.57, 2.167, 19.919], [8.696, 0.366, 23.126], [0.615, 5.596, 19.728], [7.221, 3.863, 21.734], [5.592, 7.595, 17.985], [0.62, 9.089, 19.88], [3.442, 0.368, 23.124], [4.694, 0.367, 21.539], [7.223, 0.364, 21.738], [1.901, 2.062, 18.39], [4.695, 7.366, 21.537], [3.442, 7.37, 23.121], [3.445, 3.869, 23.125], [9.728, 0.261, 19.395], [5.838, 9.157, 19.943], [0.603, 0.462, 17.956], [0.859, 5.622, 22.018], [7.02, 9.102, 18.316], [5.829, 5.662, 19.843], [6.108, 5.616, 22.022], [7.222, 7.368, 21.736], [4.694, 3.867, 21.54], [9.946, 0.368, 21.538], [4.761, 1.755, 13.031], [9.991, 5.621, 23.491], [1.916, 5.456, 17.997], [2.019, 5.048, 15.901], [5.848, 2.121, 19.865], [1.972, 7.372, 21.729], [1.974, 0.371, 21.732], [3.314, 9.132, 19.576], [6.108, 2.114, 22.024], [7.048, 2.231, 18.08], [0.856, 9.121, 22.018], [8.612, 2.022, 19.364], [4.494, 0.398, 19.443], [9.986, 9.121, 23.493], [0.859, 2.12, 22.02], [2.297, 2.121, 23.549], [8.245, 3.999, 17.828], [8.536, 9.021, 19.655], [8.101, 7.331, 17.637], [2.843, 7.278, 17.863], [4.733, 9.117, 23.491], [8.696, 3.865, 23.121], [4.739, 2.117, 23.497], [4.741, 5.621, 23.497], [7.544, 9.117, 23.556], [1.973, 3.87, 21.734], [3.318, 2.096, 19.859], [9.696, 3.895, 19.29], [9.945, 3.866, 21.535], [1.874, 9.286, 18.078], [1.571, 7.862, 11.911], [5.047, 5.168, 13.226], [5.054, 5.888, 16.137], [0.65, 7.628, 14.907], [5.809, 8.864, 15.339], [9.552, 7.308, 16.009], [8.366, 8.872, 15.087], [4.453, 7.79, 16.237], [0.144, 4.42, 15.76], [8.752, 4.749, 13.01], [-0.055, 5.867, 17.274], [5.954, 0.352, 17.985], [8.488, -0.031, 17.593], [1.553, 5.926, 12.465], [3.298, 5.564, 19.644], [8.698, 0.435, 15.649], [2.609, 9.126, 16.131], [6.26, 2.218, 14.318], [8.143, 6.548, 12.368], [3.858, 5.134, 14.817], [3.009, 3.732, 17.967], [3.118, 0.497, 17.914]]}, "run_times": ["melt and quench of 2 cells with the learned potential PET-MAD, 64 runs (166 atoms): 2,042 to 5,586 s each on 4 vCPUs (AMD EPYC, Intel Xeon).", "r²SCAN relaxation, 128 runs (166 atoms): 121 to 901 s each on 16 vCPUs (AMD EPYC, Intel Xeon).", "HSE06 single point, 4 runs (166 atoms): 577 to 1,641 s each on 16 vCPUs (AMD EPYC, Intel Xeon)."]}